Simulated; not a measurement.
{"formula": "Y2Sc3S7", "space_group": "C2/m", "property": "electric field gradients and quadrupole couplings", "method": {"name": "r²SCAN", "program": "dft", "known_error": "In our tests on 74 crystals, 83 quadrupole couplings of various elements lay typically 10% from the measured ones, and within 25% four times in five, though small ones can be far off."}, "notes": ["The gradients are for atoms at rest. Vzz is the tensor's principal value of largest size. A coupling is the size of eQVzz/h, for the isotope's tabulated quadrupole moment Q (Stone, IAEA, INDC(NDS)-0833, 2021). A site's number counts its element's sites in the structure's order."], "caution": "Some of these results are doubtful; see the notes after them.", "values": {"sites": {"Y": {"Vzz_1e21_V_per_m2": 4.97, "asymmetry": 0.88}, "Sc1": {"Vzz_1e21_V_per_m2": -0.79, "asymmetry": 0.02, "Vzz_axis": "towards a neighbouring S", "isotope": "45Sc", "quadrupole_coupling_size_MHz": 4.2, "highest_NQR_line_MHz": 0.899}, "Sc2": {"Vzz_1e21_V_per_m2": -0.09, "asymmetry": 0.66, "Vzz_axis": "at 58° to its shortest bond (to S)", "isotope": "45Sc", "quadrupole_coupling_size_MHz": 0.48, "highest_NQR_line_MHz": 0.098}, "S1": {"Vzz_1e21_V_per_m2": -1.41, "asymmetry": 0.65, "isotope": "33S", "quadrupole_coupling_size_MHz": 2.36, "highest_NQR_line_MHz": 1.26}, "S2": {"Vzz_1e21_V_per_m2": 1.92, "asymmetry": 0.45, "isotope": "33S", "quadrupole_coupling_size_MHz": 3.23, "highest_NQR_line_MHz": 1.67}, "S3": {"Vzz_1e21_V_per_m2": -2.22, "asymmetry": 0.01, "isotope": "33S", "quadrupole_coupling_size_MHz": 3.73, "highest_NQR_line_MHz": 1.86}, "S4": {"Vzz_1e21_V_per_m2": -2.08, "asymmetry": 0.15, "isotope": "33S", "quadrupole_coupling_size_MHz": 3.49, "highest_NQR_line_MHz": 1.75}}}, "structure": {"cell": {"a": 12.186, "b": 3.699, "c": 11.249, "beta": 104.61}, "sites": [["Y", "4i", 0.3025, 0, 0.1942], ["Sc", "2a", 0, 0, 0], ["Sc", "4i", 0.1112, 0, 0.4263], ["S", "2d", 0, 0.5, 0.5], ["S", "4i", 0.0292, 0, 0.7839], ["S", "4i", 0.2616, 0, 0.6394], ["S", "4i", 0.3463, 0, 0.9508]], "relaxed_in": "r²SCAN", "starting_structure": "a guess, made by putting other elements into another crystal's structure, and relaxing or resizing it with learned potentials"}, "ground_state": {"method": "r²SCAN", "program": "dft", "energy_above_hull_meV_per_atom": 0, "magnetic_order": "none"}, "notes_on_the_results": {"notes": ["At Sc2, a coarser mesh of k-points changes the gradient by 18%.", "At Y, S1, S2, S3 and S4, a coarser mesh of k-points may change the gradient by up to a quarter, or by 0.04 × 10²¹ V/m² where it is small.", "Where the asymmetry is near 1, Vzz's sign and axis say little."]}, "run_times": {"this_property": ["r²SCAN single point with electric field gradients, 2 runs (12 atoms): 12 s (432 k-points) and 19 s (960 k-points) on 16 vCPUs (AMD EPYC)."]}}